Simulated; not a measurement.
{"formula": "CsCN5", "space_group": "P2_1/c", "property": "band gap under pressure", "method": {"name": "r²SCAN, from cells of slightly less and more volume with the shape and atoms relaxed, at 0 K", "program": "dft", "known_error": "In our tests of r²SCAN on nine mostly stiff crystals without moments, the gap's dE/d ln V was on average 1.0 eV from the measured one and its dE/dP 7 meV per GPa, though a soft crystal's error per GPa can be many times that."}, "notes": ["The remaining notes are on the crystal's structure and ground state.", "The gap in r²SCAN is typically 20 to 30% too narrow, by our tests."], "caution": "Some of these results are doubtful; see the notes after them.", "structure": {"cell": {"a": 4.438, "b": 8.737, "c": 11.881, "beta": 93.81}, "sites": [["Cs", "4e", 0.0886, 0.0276, 0.1909], ["C", "4e", 0.2729, 0.6432, 0.0158], ["N", "4e", 0.0575, 0.5455, 0.9661], ["N", "4e", 0.3803, 0.6496, 0.1242], ["N", "4e", 0.3971, 0.1823, 0.9769], ["N", "4e", 0.4075, 0.7466, 0.952], ["N", "4e", 0.413, 0.2405, 0.8739]], "relaxed_in": "r²SCAN", "starting_structure": "a measured one from the Crystallography Open Database"}, "values": {"gap_slope_with_pressure_meV_per_GPa": -29.7, "gap_slope_with_log_volume_eV": 0.57, "least_direct_gap_slope_with_log_volume_eV": 0.52, "hydrostatic_bulk_modulus_GPa": 19.3}, "ground_state": {"method": "r²SCAN", "program": "dft", "energy_above_hull_meV_per_atom": 244, "band_gap_eV": 2.41, "magnetic_order": "none"}, "notes_on_the_results": {"notes": ["With 2% less and more volume (steps of 0.02 in ln V), and the shape and atoms relaxed, the pressure changes by +0.42 and −0.36 GPa, which is a bulk modulus of 19.3 GPa. Each 1% of volume changes a by 0.27%, b by 0.46% and c by 0.30%, and the angles too.", "The r²SCAN gap changes by −12 meV when squeezed and by +11 meV when stretched, so dE/d ln V is 0.57 eV and dE/dP is −29.7 meV per GPa.", "The least direct gap changes by −11 meV when squeezed and by +10 meV when stretched, so its dE/d ln V is 0.52 eV and its dE/dP is −26.9 meV per GPa.", "A slope of under 1 eV in the volume is within the method's error, so even its sign is unsure."]}, "run_times": {"this_property": ["r²SCAN relaxation in a fixed cell, 9 runs (28 atoms, 84 k-points): from 18 s (4 steps) to 43 s (8 steps) on 16 vCPUs (AMD EPYC), summing to 4.4 min.", "r²SCAN single point with band energies, 3 runs (28 atoms, bands at 29 k-points): from 9 s (30 k-points) to 9 s (24 k-points) on 16 vCPUs (AMD EPYC), summing to 27 s.", "Together these used 78 vCPU-minutes."]}}